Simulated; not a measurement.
{"step": "CH3CH2CH2* → CH3CHCH2* + H*", "face": "tetragonal MoSi₂(110)", "about": "Part of a network of reactions for the thermal atomic layer deposition of MoSi2 on itself. The slab was cut from the crystal at rev-vdW-DF2's lattice (a = 3.215, c = 7.867 Å), and is 6.8 Å thick, with its lowest 50% of atoms held and Mo and Si outermost. In rev-vdW-DF2 its surface energy is 8% above that of the lowest face that was tried, (112), at chemical potentials midway between those of the film's equilibria with its two neighbouring solids. In rev-vdW-DF2's tests of this slab with Cl, CO and an adatom, a finer k-mesh than the energies' moved an energy of adsorption by up to 0.005 eV (0.2%), a wider cell (where the site was the same) by 0.007 eV (0.3%), and more held layers by 0.04 eV (2.1%), where the percentages are of those energies' mean size. The film is taken to be this form of the crystal, though it may grow in another, or be amorphous.", "method": "Plane-wave PAW DFT in our DFT code. rev-vdW-DF2 made the structures and vibrations, from starts that learned potentials proposed, and r²SCAN+rVV10, optB88-vdW and RPBE are single points on those structures. optB88-vdW is close kin to rev-vdW-DF2, so their agreement shows little, and RPBE has no dispersion, so it binds large fragments too weakly. A star marks what is adsorbed. Each fragment is alone in its cell on a clean face, where a film that grows is crowded and rough. Energies are electronic, with no zero-point energy unless they say so. The slab is Mo28Si56, with its lowest 42 atoms held, in a cell of 1.25 nm² by 25 Å, with a dipole correction. Its k-mesh is 2×2 shifted for structures and 3×3 for energies, which are extrapolated from a Gaussian smearing of 0.2 eV. Each energy had a search for lower electronic states. rev-vdW-DF2's also tested for a magnet, and the other methods have spin only where it found one. Wavenumbers are with the slab held still, so by the reduced mass the stretch of a bond to one of its atoms is too low, by up to about half where that atom is much the lighter. Reactants and products are each at their lowest found, and apart, from runs that aren't among those timed here. Atoms count as bonded within 1.22 times the sum of their covalent radii plus 0.1 Å, and hollows of different stacking aren't told apart.", "search": "The learned potential PET-MAD began 18 scans and 40 guesses with the bonds half made, and refined the lowest, which it also tried at 24 other places. Another learned potential climbed from 32 copies of the lowest tops. DFT tried 4 of the lowest paths, and a lower one may exist. Moves between sites and conformers are taken to be faster than the step. One calculator jumped between all these structures, which is the likely cause of any warning on its trajectory's energy.", "known_errors": ["Against 15 barriers of small molecules on Ru, Rh, Ir and NiAl, derived from measurements (three are those of functionals that match molecular beams, one of them RPBE), the mean absolute error was 0.41 eV (46% of the mean size) in rev-vdW-DF2, 0.50 (55%) in r²SCAN+rVV10, 0.35 (39%) in optB88-vdW and 0.16 (18%) in RPBE. On average rev-vdW-DF2 put the 7 from the gas 0.56 eV (77%) too low, the 5 splittings on the surface 0.29 eV (31%) too low and the 3 recombinations 0.28 eV (22%) too high. In rev-vdW-DF2, 29 differences between them of over 0.2 eV (0.87 on average) were 58% off, and 86% had the right sign. So rev-vdW-DF2 missed our pass mark (0.2 eV and 25%, with differences under 50% off and 85% right in sign). RPBE met it. Trends between faces are barely tested. No measured case had a halogen, a precursor or a large ligand, or was on Mo or a silicide.", "A random 162 steps were searched again on PET-MAD alone, about three times as hard and from another seed. In rev-vdW-DF2 its top was over 0.1 eV lower (about 14% of a typical barrier) in 24, and that much higher in 11. Only 10 of the lower ones were converged saddles that lead to the products, and those were at most 0.5 eV lower.", "As a test of the program alone, VASP made r²SCAN+rVV10 single points on the same structures for 1099 steps of smaller fragments without spin. Its barriers differed from our DFT code's by a mean 0.004 eV (0.6% of their mean size), and by at most 0.03."], "outcome": "The top is a saddle that was converged on DFT's forces, with a negative curvature along its mode. DFT relaxations from its two sides gave the structures before and after it. Those could stop at 0.05 eV/Å, so either may be a shelf and no true minimum.", "top_above_the_reactants_eV": {"r²SCAN+rVV10": 1.1, "optB88-vdW": 1.02, "RPBE": 1.1}, "reaction_energy_eV": {"rev-vdW-DF2": -0.05, "r²SCAN+rVV10": -0.1, "optB88-vdW": 0.09, "RPBE": 0.3, "range": "0.40 eV, 296% of their mean size (0.19 eV without RPBE)", "signs": "differ"}, "rates": {"about": "By transition-state theory, at kT/h over the highest in free energy of the top and the two sides, with no tunnelling, diffusion or count of equivalent paths. Where two fragments meet, a constant is per site, and is to be multiplied by both coverages. The adsorbate's atoms vibrate harmonically on a rigid slab, with imaginary modes and those under 50 cm⁻¹ raised to that, which understates the entropy of what is loosely bound.", "°C": [200, 300, 400], "forward": {"rev-vdW-DF2_zero_point_change_to_the_top_eV": -0.14, "rev-vdW-DF2_prefactor_over_the_top_at_300_°C_per_s": "3.9e+13", "log10_rate_constant_per_s": {"rev-vdW-DF2": [4.7, 6.4, 7.5], "r²SCAN+rVV10": [3.3, 5.2, 6.5], "optB88-vdW": [4.1, 5.9, 7.1], "RPBE": [3.2, 5.1, 6.5], "range": [1.5, 1.3, 1.0], "range_without_RPBE": [1.4, 1.2, 1.0]}}, "backward": {"rev-vdW-DF2_zero_point_change_to_the_top_eV": 0.07, "rev-vdW-DF2_prefactor_over_the_top_at_300_°C_per_s": "6.5e+13", "log10_rate_constant_per_s": {"rev-vdW-DF2": [2.2, 4.3, 5.8], "r²SCAN+rVV10": [0.3, 2.7, 4.4], "optB88-vdW": [3.2, 5.1, 6.4], "RPBE": [4.4, 6.1, 7.3], "range": [4.1, 3.4, 2.9], "range_without_RPBE": [2.9, 2.4, 2.0]}}}, "in_rev-vdW-DF2": {"apart": {"CH3CH2CH2*": "C to 1 Si; H to 1 Mo", "CH3CHCH2*": "C to 1 Mo and 1 Si (×2); H to 1 Mo (×2)", "H*": "H to 1 Mo"}, "along_the_path": {"before": {"eV_against_the_top_on_the_structures_mesh": -0.61, "parting_C4–H5_Å": 1.19, "bonded": "C to 1 Mo (×2); H to 1 Mo"}, "top": {"eV_against_the_top_on_the_structures_mesh": 0.0, "parting_C4–H5_Å": 2.23, "bonded": "C to 1 Mo (×2); H to 1 Si"}, "after": {"eV_against_the_top_on_the_structures_mesh": -0.46, "parting_C4–H5_Å": 2.65, "bonded": "C to 1 Mo (×2); H to 1 Si"}}, "at_the_top": {"bonds_to_the_slab_Å": {"C1–Mo(s)": [2.51], "C4–Mo(s)": [2.5], "H5–Si(s)": [1.51]}, "own_bonds_Å": {"C1–C4": 1.39, "C4–C7": 1.5}, "bader_charge_e": -0.78, "bader_charges_e": {"C1": -0.17, "C4": -0.13, "C7": 0.03}, "work_function_eV": {"clean": 4.45, "with_it": 4.16}, "d_band_centre_of_the_bonded_atoms_when_clean_eV": -0.11, "largest_move_of_a_slab_atom_Å": 0.22, "wavenumbers_cm-1": "661i 62 92 97 157 231 248 366 402 620 718 869 880 919 942 1009 1148 1234 1351 1370 1416 1432 1492 1997 2906 2962 2993 3010 3032 3096", "structure_Å": "C1 0.00 0.00 2.33; H2 -0.14 1.07 2.52; H3 1.03 -0.35 2.40; C4 -1.05 -0.87 2.58; H5 -2.10 -2.42 1.36; H6 -0.78 -1.92 2.75; C7 -2.36 -0.43 3.17; H8 -2.60 0.61 2.89; H9 -3.20 -1.08 2.88; H10 -2.29 -0.47 4.28; Mo(s) -0.83 -0.74 0.09; Si(s) -2.67 -2.96 0.07"}}, "run_times": ["a search for a fragment's poses with the learned potential PET-MAD (94 atoms): 351 s on 16 vCPUs (Intel Xeon).", "a search for a step's saddles with the learned potential PET-MAD (94 atoms): 1,161 s on 16 vCPUs (Intel Xeon).", "rev-vdW-DF2 search for a saddle and its ends in our DFT code, with the learned potential PET-MAD choosing the steps, 2 runs (94 atoms): 921 to 3,183 s each on 16 vCPUs (AMD EPYC, Intel Xeon).", "rev-vdW-DF2 relaxation of a slab in our DFT code (84 atoms): 23 s on 16 vCPUs (AMD EPYC).", "rev-vdW-DF2 single point on a slab in our DFT code, with a search for lower electronic states, 3 runs (84 to 94 atoms): 23 to 313 s each on 16 vCPUs (AMD EPYC).", "r²SCAN+rVV10 single point on a slab in our DFT code, with a search for lower electronic states, 2 runs (84 to 94 atoms): 89 to 200 s each on 16 vCPUs (AMD EPYC).", "optB88-vdW single point on a slab in our DFT code, with a search for lower electronic states, 2 runs (84 to 94 atoms): 34 to 55 s each on 16 vCPUs (AMD EPYC).", "RPBE single point on a slab in our DFT code, with a search for lower electronic states, 2 runs (84 to 94 atoms): 37 to 72 s each on 16 vCPUs (AMD EPYC, Intel Xeon).", "searches for saddles and their ends with a learned potential, and not DFT (94 atoms): 17 s on one shared H100.", "rev-vdW-DF2 force constants of an adsorbate by finite differences in our DFT code, 2 runs (94 atoms): 328 to 569 s each on 16 vCPUs (AMD EPYC)."]}